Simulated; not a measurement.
{"formula": "Al2Te5", "space_group": "C2/m", "property": "Seebeck coefficient against doping and temperature", "of": {"carriers": "electrons"}, "method": {"name": "Boltzmann equation at a constant relaxation time, on HSE06's bands with spin–orbit coupling, as our own script fitted them to its levels and r²SCAN's", "program": "The DFT code and BoltzTraP2 26.3.1"}, "notes": ["BoltzTraP2 interpolated the bands from 508 k-points that symmetry leaves distinct, and misses further points near the edges by about 2 meV.", "Each mass is that of one parabolic band with as many electrons and the same conductivity or Seebeck coefficient.", "The values without an axis are for grains of all orientations side by side. In so low a symmetry the axes are the conductivity's principal ones, which are found anew at each doping and temperature.", "While one sign of carrier conducts, the coefficient depends on how the relaxation time changes with energy, and not on its length. The second set of values has scattering in proportion to the density of states, which in doped crystals missed measurements by more, nearly always falling short, and sometimes had the wrong sign.", "Doping only moves the Fermi level in the static crystal's bands, which is crude at 10²¹ per cm³. Phonon drag and polarons are left out, and whether the crystal can be so doped or so heated isn't calculated.", "The remaining notes are on the crystal's structure and ground state.", "Without spin–orbit coupling, a narrow gap in r²SCAN+rVV10 of a compound of Sb, Te, Hg or Tl can be too wide as well as too narrow."], "caution": "Some of these results are doubtful; see the notes after them.", "values": {"net_doping_per_cm3": [1e+18, 1e+19, 1e+20, 1e+21], "seebeck_coefficient_microvolt_per_K": {"300 K": [-436, -243, -95, -39], "600 K": [-542, -347, -173, -74], "900 K": [-616, -419, -235, -106]}, "seebeck_coefficient_with_scattering_by_density_of_states_microvolt_per_K": {"300 K": [-384, -193, -42, 25], "600 K": [-470, -274, -98, 10], "900 K": [-527, -330, -144, -13]}, "seebeck_coefficient_by_axis_microvolt_per_K": {"best conducting": {"300 K": [-444, -252, -106, -33], "600 K": [-556, -361, -184, -65], "900 K": [-624, -428, -240, -95]}, "second": {"300 K": [-416, -222, -65, -59], "600 K": [-506, -310, -143, -100], "900 K": [-593, -398, -226, -131]}, "third": {"300 K": [-464, -270, -105, -35], "600 K": [-562, -364, -168, -78], "900 K": [-614, -416, -217, -117]}}, "conductivity_over_relaxation_time_1e18_per_ohm_m_s": {"300 K": [0.061, 0.61, 5.6, 38], "600 K": [0.056, 0.55, 5.2, 35], "900 K": [0.049, 0.48, 4.6, 33]}, "conductivity_over_relaxation_time_by_axis_1e18_per_ohm_m_s": {"best conducting": {"300 K": [0.1, 1.0, 11, 83], "600 K": [0.1, 1.0, 10, 76], "900 K": [0.097, 0.96, 9.4, 68]}, "second": {"300 K": [0.066, 0.64, 4.6, 24], "600 K": [0.048, 0.47, 3.8, 25], "900 K": [0.036, 0.36, 3.2, 24]}, "third": {"300 K": [0.013, 0.13, 1.6, 5.0], "600 K": [0.015, 0.15, 1.5, 5.8], "900 K": [0.013, 0.13, 1.2, 6.3]}}, "undoped_seebeck_coefficient_microvolt_per_K": {"900 K": -166}, "undoped_seebeck_coefficient_with_scattering_by_density_of_states_microvolt_per_K": {"900 K": -514}, "undoped_seebeck_coefficient_by_axis_microvolt_per_K": {"best conducting": {"900 K": -200}, "second": {"900 K": -87}, "third": {"900 K": -142}}, "undoped_conductivity_over_relaxation_time_1e18_per_ohm_m_s": {"900 K": 0.0018}, "undoped_conductivity_over_relaxation_time_by_axis_1e18_per_ohm_m_s": {"best conducting": {"900 K": 0.0034}, "second": {"900 K": 0.0013}, "third": {"900 K": 0.00057}}, "undoped_carriers_of_each_sign_per_cm3": {"900 K": 2.2e+16}, "fermi_level_above_the_conduction_band_bottom_eV": {"300 K": [-0.07, 0.0, 0.11, 0.36], "600 K": [-0.19, -0.07, 0.08, 0.34], "900 K": [-0.35, -0.17, 0.03, 0.31]}, "conductivity_mass_in_electron_masses": {"300 K": [0.46, 0.46, 0.5, 0.75], "600 K": [0.51, 0.51, 0.54, 0.8], "900 K": [0.58, 0.58, 0.61, 0.86]}, "seebeck_mass_in_electron_masses": {"300 K": [0.64, 0.64, 0.73, 1.3], "600 K": [0.73, 0.74, 0.81, 1.3], "900 K": [0.86, 0.87, 0.93, 1.3]}, "highest_power_factor_over_relaxation_time_1e10_W_per_m_K2_s": {"300 K": 5.7, "600 K": 19, "900 K": 37}, "doping_at_that_power_factor_per_cm3": {"300 K": 1e+21, "600 K": 1e+21, "900 K": 9e+20}, "seebeck_coefficient_at_that_power_factor_microvolt_per_K": {"300 K": -39, "600 K": -74, "900 K": -110}, "with_a_coefficient_of_at_least_100_microvolt_per_K": {"highest_power_factor_over_relaxation_time_1e10_W_per_m_K2_s": {"300 K": 4.9, "600 K": 18}, "doping_at_that_power_factor_per_cm3": {"300 K": 9e+19, "600 K": 4e+20}, "seebeck_coefficient_at_that_power_factor_microvolt_per_K": {"300 K": -101, "600 K": -101}}, "gap_of_these_bands_eV": 1.38}, "structure": {"cell": {"a": 13.705, "b": 4.168, "c": 9.945, "beta": 126.79}, "sites": [["Al", "4i", 0.3726, 0, 0.5972], ["Te", "2a", 0, 0, 0], ["Te", "4i", 0.182, 0, 0.607], ["Te", "4i", 0.4116, 0, 0.1242]], "relaxed_in": "r²SCAN+rVV10", "starting_structure": "a calculated one from the Materials Project"}, "ground_state": {"method": "r²SCAN+rVV10", "program": "dft", "energy_above_hull_meV_per_atom": 0, "magnetic_order": "none"}, "notes_on_the_results": {"notes": ["The bands are r²SCAN's, corrected by a fit to HSE06's own levels at 60 k-points. Near the edges the fit misses a point that is left out of it by about 9 meV, on average.", "The bands have a gap of 1.38 eV, against a gap of 1.16 eV in r²SCAN with spin–orbit coupling.", "Within 0.3 eV of their bottom, the conduction bands have minima at the zone-boundary point k = (1, 0, −0.5) (one valley) and at the zone-boundary point k = (1, 0, 0) (one valley, 0.28 eV higher). Here k is in the reciprocal axes of the conventional cell. Valleys with a barrier of under 15 meV between them count as one.", "The undoped values hang on the gap, and the coefficient above all on the assumption that electrons and holes have the same relaxation time. At 900 K they hold only for a perfect crystal, since a real one's defects can outnumber so few carriers. At 300 and 600 K the gap is too wide for the sums to give them.", "The highest power factor is sought among the dopings of 10¹⁷ to 10²¹ per cm³ that give the coefficient the carriers' own sign, and leave the Fermi level within 0.5 eV of the gap. At 300 and 600 K it is still rising at one of those limits. At 300 and 600 K its coefficient is under 100 μV/K in size, so the carriers' own conduction of heat would leave a poor thermoelectric."], "on_the_method": {"known_error": "In our only tests with gaps over 1 eV in r²SCAN, on three oxides and TiCoSb, whose gaps reach 2.2 eV, it fell short of all 14 measured coefficients, typically by a third."}}, "run_times": {"this_property": ["r²SCAN single point, 2 runs (7 atoms): 9 s (48 k-points) and 14 s (180 k-points) on 4 vCPUs (AMD EPYC).", "r²SCAN single point with band energies, 3 runs (7 atoms, 48 k-points): from 9 s (bands at 10 k-points) to 16 s (bands at 61 k-points) on 4 vCPUs (AMD EPYC), summing to 40 s.", "r²SCAN+SOC single point with band energies, 8 runs (7 atoms, 48 k-points): from 8 s (bands at 11 k-points) to 25 s (bands at 129 k-points) on 16 vCPUs (AMD EPYC), summing to 2.2 min.", "Gaussian-process model of a hybrid's correction to the bands, 4 runs: 2 s each on 4 vCPUs (AMD EPYC), summing to 8 s.", "HSE06+SOC single point with band energies, 3 runs (7 atoms, 24 k-points, light settings): from 1.9 min to 3.1 min (both of those: bands at 15 k-points) on 16 vCPUs (AMD EPYC), summing to 6.9 min.", "BoltzTraP2, band interpolation and Boltzmann transport (7 atoms, 6 bands, 508 irreducible k-points): 7 s on 4 vCPUs (AMD EPYC).", "BoltzTraP2, band interpolation and search for valleys (7 atoms, 6 bands, 508 irreducible k-points): 5 s on 4 vCPUs (AMD EPYC).", "Together these used 2.5 vCPU-hours."]}}